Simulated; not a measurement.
{"subject": "A step of wet etching: the Si–O bond of Si(OH)₃–OSi(CH₃)₃, attacked in water by F⁻, with 3 further water molecules", "context": "The cluster is a free molecule that stands for one site of a silylated oxide or low-k film, with no lattice to hold it. The etchant is met in ammonium fluoride and buffered HF. Clusters and etchants are crossed systematically, so this needn't be a workable etch, and one step's rate isn't a film's etch rate.", "cluster_smiles": "C[Si](C)(C)[O:2][Si:1](O)(O)O", "etchant_smiles": "[F-:3]", "numbered_atoms": "1 is the centre, 2 leaves it, and 3 or an atom like it attacks. Protons on N, O, S and halogens are free to move, so the names are of the starting forms.", "total_charge": -1, "method": {"search": "A learned potential (OrbMol-v2), with a correction for the solvent that we fitted to DFT, searched at random for the complexes, intermediates and saddles, with protons passing directly or by way of the other molecules. It kept only paths on which the named etchant breaks the named bond, though a water may bind the centre too, and which leave the cluster's other bonds whole. So an attack by another of the molecules, on another bond or on a capping group may be faster. Most of that search ran on a quicker network that we taught to copy the potential, which then refined the lowest. All structures are closed shells, so no path by way of radicals, or of the solid's own electrons and holes, was searched.", "structures_and_vibrations": "B3LYP-D4 in PySCF, in a C-PCM continuum of water with SMD's radii (but at least 2 Å for metals), then converged the lowest candidates, followed each saddle downhill to both its ends by relaxations in short steps, and gave the vibrations, by differences of its forces. Its basis is def2-SVP on H to F, and def2-TZVP on heavier atoms without the main groups' f functions, with diffuse functions on N, chalcogens and halogens. Every structure, vibration and energy here is from DFT or beyond. ", "energies": "Final energies are single points by PySCF, in the def2-TZVPD basis with density fitting, in SMD's continuum of water at 25 °C, with SMD18's radii for Br and I and at least 2 Å for each metal. Elements past Kr have def2's scalar-relativistic core potentials, and there is no other relativity, no spin–orbit coupling and no counterpoise correction. The second continuum is C-PCM, with 1.2 times the van der Waals radii (1.32 Å for H, and at least 2.4 Å for metals) and no surface tensions. The values in a vacuum are on the same structures. There most ions with two or more negative charges don't bind their last electrons, which only the basis holds in. CCSD(T) is a composite estimate of its basis limit in a vacuum, with ωB97M-V's solvation energy added: Hartree–Fock in quadruple zeta, MP2's correlation extrapolated from triple and quadruple zeta (both by PySCF), and Psi4's DLPNO-CCSD(T) less its local MP2 in triple zeta, with its normal cut-offs, but for a tight one on pairs and looser ones on triples. The bases are jun-cc-pV(n+d)Z for H, B to F and Al to Cl, cc-pwCVnZ for the d block, and aug-cc-pwCVnZ less its highest diffuse shell for the heavier p block, with core potentials from Cu on. The d block's outer cores and the heavier p block's d shells are correlated, and other cores are frozen. On 14 small reactions of ours, the local approximation was 0.014 eV (0.6% of their mean size) from canonical CCSD(T) on average, and at most 0.04 eV (3%), and bound every complex a little too weakly.", "charges_and_bond_orders": "Charges, Wiberg's bond orders (both in intrinsic atomic orbitals) and frontier levels are ωB97M-V's in SMD. Atoms are numbered by their lines in that point's own structure, and angles are in degrees.", "free_energies": "A free energy adds to each method's energy the zero-point and thermal terms of a rigid rotor and harmonic oscillator, with Grimme's free-rotor entropy for soft modes, at 1 mol/L. Each state is the lowest arrangement that was found for it, with no symmetry number or entropy of conformers, so values are for one bond. Changes of conformer and of hydrogen bonds, the moves of protons away from an intermediate's centre or within the reactants' and products' complexes, and a metal's uptake of water are all taken to be fast.", "barriers_and_rates": "The barrier is the largest rise in free energy along the path, from the separate reactants, their complex, or any intermediate that is reached before that rise's top. B3LYP-D4, with estimated thermal terms, judges which minima off the path are so reached. But where such a minimum seemed deep enough to raise the barrier, and its way in lay within about 30 kJ/mol of that top, ωB97M-V at 25 °C settles it for all methods. Every method's barrier is along the path that is lowest by ωB97M-V, which needn't be its own lowest. Rates are Eyring's, with no tunnelling or recrossing. The continuum is that of pure water at 25 °C at every temperature, which is a rough stand-in for a hot or concentrated bath, and its own entropy is counted in the energy. Bringing molecules together costs a gas's entropy here, so a barrier from the separate reactants probably grows too fast with temperature, by roughly 15 kJ/mol in 100 K, and these rates give no reliable activation energy."}, "known_errors": "These calculations missed their check against measurements, in every method. On 31 measured rates of molecules in water, ωB97M-V's barriers are 13 kJ/mol (17%) off on average, which is over a hundredfold in rate. It orders 49 of 53 clearly different pairs of molecules' rates rightly, but its differences are about as far off as the measured ones are large. Against 19 etch rates of Si, Ge and their compounds, each taken as one site's barrier, it's 27 kJ/mol (30%) off, and orders only 16 of 21 clear pairs rightly, so it doesn't predict selectivities. Its 22 activation energies are 30 kJ/mol (51%) too low on average. No molecule tested an oxidation, fluoride's attack on Si, or any bond of Si or Ge but Si–O, and nothing tested HfO₂, ZrO₂, a low-k film or any III–V compound but AlN. For Si–O bonds, ωB97M-V's barriers are 13 kJ/mol (19%) too high on average for four methylsiloxanes with H₃O⁺ and OH⁻, but 30 (30%) too low against six etch rates of silica. In our own tests, three new searches in place of the one, with an earlier and less thorough way of following them up, moved 102 barriers by 4 kJ/mol (6%) on average, 13 of them by over 10, and by at most 26. Converging and vibrating the structures again in a triple-zeta basis on every atom moved 21 smaller cases' barriers by 1.2 kJ/mol (1.4%) on average, and by at most 4. The forces leave out the grid's response. Adding it, on a finer grid, moved 34 structures' free energies by 0.3 kJ/mol on average (0.4% of a typical barrier), and by at most 3.", "separate_reactants": {"about": "The zero of every level is the cluster alone at 1 mol/L, and the etchant together with its waters at 1 mol/L, each in the continuum.", "cluster": {"centre": "Si6", "centre's_charge": 1.96, "centre's_neighbours": [{"atoms": "Si6–O5", "group": "O(Si), which leaves", "length_ang": 1.61, "bond_order": 0.76, "charge": -1.01, "hydrogen_bonds_accepted": 0}, {"atoms": "Si6–O7", "group": "OH", "length_ang": 1.638, "bond_order": 0.74, "charge": -0.92, "hydrogen_bonds_accepted": 0, "angle_from_the_leaving_atom": 113}, {"atoms": "Si6–O8", "group": "OH", "length_ang": 1.643, "bond_order": 0.73, "charge": -0.92, "hydrogen_bonds_accepted": 0, "angle_from_the_leaving_atom": 106}, {"atoms": "Si6–O9", "group": "OH", "length_ang": 1.637, "bond_order": 0.75, "charge": -0.92, "hydrogen_bonds_accepted": 0, "angle_from_the_leaving_atom": 112}], "highest_filled_eV": -10.325, "lowest_empty_eV": 0.655, "imaginary_modes_counted_as_real_per_cm": ["32i"]}, "etchant_with_its_waters": {"molecules": "F⁻ + 3 H₂O", "highest_filled_eV": -11.043, "imaginary_modes_counted_as_real_per_cm": ["44i"]}}, "mechanism": "associative: the centre takes a new group, and the bond breaks afterwards", "lowest_path_found": [{"point": "the reactants' complex", "molecules": "Si₂C₃H₁₂O₄ + F⁻ + 3 H₂O", "free_energy_at_25_C_kJ_per_mol": {"ωB97M-V": 13.4, "PBE0-D3(BJ)": 7.4, "r²SCAN-D4": 2.6, "LC-ωPBE-D3(BJ)": 17.5, "ωB97M-V in C-PCM": 4.9}, "energy_without_thermal_terms_by_ωB97M-V_kJ_per_mol": -61.6, "centre": "Si6", "centre's_charge": 1.92, "centre's_neighbours": [{"atoms": "Si6–O5", "group": "O(Si), which leaves", "length_ang": 1.62, "bond_order": 0.74, "charge": -1.01, "hydrogen_bonds_accepted": 0}, {"atoms": "Si6–O7", "group": "OH", "length_ang": 1.639, "bond_order": 0.75, "charge": -0.96, "hydrogen_bonds_accepted": 0, "angle_from_the_leaving_atom": 108}, {"atoms": "Si6–O8", "group": "OH", "length_ang": 1.637, "bond_order": 0.76, "charge": -0.95, "hydrogen_bonds_accepted": 0, "angle_from_the_leaving_atom": 107}, {"atoms": "Si6–O9", "group": "OH", "length_ang": 1.638, "bond_order": 0.75, "charge": -0.96, "hydrogen_bonds_accepted": 0, "angle_from_the_leaving_atom": 108}]}, {"point": "saddle 1", "what": "Between the two ends of its descents, Si6–F10 forms.", "unstable_mode_per_cm": "168i", "that_mode_mostly_changes": ["Si6–F10"], "free_energy_at_25_C_kJ_per_mol": {"ωB97M-V": 50.2, "PBE0-D3(BJ)": 57.8, "r²SCAN-D4": 47.9, "LC-ωPBE-D3(BJ)": 60.1, "ωB97M-V in C-PCM": 48.0}, "energy_without_thermal_terms_by_ωB97M-V_kJ_per_mol": -30.6, "centre": "Si6", "centre's_charge": 1.89, "centre's_neighbours": [{"atoms": "Si6–O5", "group": "O(Si), which leaves", "length_ang": 1.67, "bond_order": 0.64, "charge": -1.0, "hydrogen_bonds_accepted": 1}, {"atoms": "Si6–O7", "group": "OH", "length_ang": 1.657, "bond_order": 0.71, "charge": -0.89, "hydrogen_bonds_accepted": 1, "angle_from_the_leaving_atom": 99}, {"atoms": "Si6–O8", "group": "OH", "length_ang": 1.657, "bond_order": 0.72, "charge": -0.92, "hydrogen_bonds_accepted": 0, "angle_from_the_leaving_atom": 100}, {"atoms": "Si6–O9", "group": "OH", "length_ang": 1.657, "bond_order": 0.73, "charge": -0.92, "hydrogen_bonds_accepted": 0, "angle_from_the_leaving_atom": 97}, {"atoms": "Si6–F10", "group": "F", "length_ang": 2.203, "bond_order": 0.23, "charge": -0.71, "hydrogen_bonds_accepted": 1, "angle_from_the_leaving_atom": 176}]}, {"point": "intermediate 1", "what": "an adduct", "molecules": "Si₂C₃H₁₂O₄F⁻ + 3 H₂O", "free_energy_at_25_C_kJ_per_mol": {"ωB97M-V": 36.6, "PBE0-D3(BJ)": 43.2, "r²SCAN-D4": 33.6, "LC-ωPBE-D3(BJ)": 46.7, "ωB97M-V in C-PCM": 33.5}, "energy_without_thermal_terms_by_ωB97M-V_kJ_per_mol": -51.0, "centre": "Si6", "centre's_charge": 1.9, "centre's_neighbours": [{"atoms": "Si6–O5", "group": "O(Si), which leaves", "length_ang": 1.744, "bond_order": 0.55, "charge": -1.01, "hydrogen_bonds_accepted": 1}, {"atoms": "Si6–O7", "group": "OH", "length_ang": 1.68, "bond_order": 0.7, "charge": -0.92, "hydrogen_bonds_accepted": 0, "angle_from_the_leaving_atom": 93}, {"atoms": "Si6–O8", "group": "OH", "length_ang": 1.701, "bond_order": 0.65, "charge": -0.88, "hydrogen_bonds_accepted": 1, "angle_from_the_leaving_atom": 92}, {"atoms": "Si6–O9", "group": "OH", "length_ang": 1.699, "bond_order": 0.66, "charge": -0.9, "hydrogen_bonds_accepted": 1, "angle_from_the_leaving_atom": 91}, {"atoms": "Si6–F10", "group": "F", "length_ang": 1.734, "bond_order": 0.47, "charge": -0.67, "hydrogen_bonds_accepted": 0, "angle_from_the_leaving_atom": 177}]}, {"point": "saddle 2", "what": "Between the two ends of its descents, Si6–O5 breaks.", "unstable_mode_per_cm": "76i", "that_mode_mostly_changes": ["O5–Si6"], "free_energy_at_25_C_kJ_per_mol": {"ωB97M-V": 75.6, "PBE0-D3(BJ)": 76.1, "r²SCAN-D4": 63.7, "LC-ωPBE-D3(BJ)": 86.4, "ωB97M-V in C-PCM": 70.9}, "energy_without_thermal_terms_by_ωB97M-V_kJ_per_mol": -6.7, "centre": "Si6", "centre's_charge": 1.96, "centre's_neighbours": [{"atoms": "Si6–O5", "group": "O(Si), which leaves", "length_ang": 2.494, "bond_order": 0.15, "charge": -1.03, "hydrogen_bonds_accepted": 2}, {"atoms": "Si6–O7", "group": "OH", "length_ang": 1.629, "bond_order": 0.77, "charge": -0.94, "hydrogen_bonds_accepted": 0, "angle_from_the_leaving_atom": 84}, {"atoms": "Si6–O8", "group": "OH", "length_ang": 1.642, "bond_order": 0.74, "charge": -0.91, "hydrogen_bonds_accepted": 0, "angle_from_the_leaving_atom": 81}, {"atoms": "Si6–O9", "group": "OH", "length_ang": 1.643, "bond_order": 0.74, "charge": -0.91, "hydrogen_bonds_accepted": 0, "angle_from_the_leaving_atom": 78}, {"atoms": "Si6–F10", "group": "F", "length_ang": 1.633, "bond_order": 0.57, "charge": -0.62, "hydrogen_bonds_accepted": 0, "angle_from_the_leaving_atom": 175}]}, {"point": "the products' complex", "molecules": "SiC₃H₁₀O + SiH₂O₃F⁻ + 3 H₂O", "free_energy_at_25_C_kJ_per_mol": {"ωB97M-V": 39.9, "PBE0-D3(BJ)": 34.2, "r²SCAN-D4": 27.6, "LC-ωPBE-D3(BJ)": 48.1, "ωB97M-V in C-PCM": 36.3}, "energy_without_thermal_terms_by_ωB97M-V_kJ_per_mol": -38.1, "centre": "Si6", "centre's_charge": 1.92, "centre's_neighbours": [{"atoms": "Si6–O5", "group": "OH(Si), which leaves", "length_ang": 3.585, "bond_order": 0, "charge": -0.91, "hydrogen_bonds_accepted": 1}, {"atoms": "Si6–O7", "group": "OH", "length_ang": 1.64, "bond_order": 0.74, "charge": -0.95, "hydrogen_bonds_accepted": 0}, {"atoms": "Si6–O8", "group": "OH", "length_ang": 1.643, "bond_order": 0.73, "charge": -0.96, "hydrogen_bonds_accepted": 0}, {"atoms": "Si6–O9", "group": "O", "length_ang": 1.582, "bond_order": 0.96, "charge": -1.08, "hydrogen_bonds_accepted": 2}, {"atoms": "Si6–F10", "group": "F", "length_ang": 1.64, "bond_order": 0.57, "charge": -0.61, "hydrogen_bonds_accepted": 0}]}], "barrier": {"at_25_C_kJ_per_mol": {"ωB97M-V": 75.6, "PBE0-D3(BJ)": 76.1, "r²SCAN-D4": 63.7, "LC-ωPBE-D3(BJ)": 86.4, "ωB97M-V in C-PCM": 70.9}, "range_over_the_methods_kJ_per_mol": 22.7, "that_range_as_percent_of_ωB97M-V's_barrier": 30, "by_ωB97M-V_it_runs": "from the separate reactants to saddle 2", "its_parts_by_ωB97M-V_kJ_per_mol": {"energy_in_a_vacuum": -104.3, "the_continuum": 97.5, "zero_point_energy": 16.9, "thermal_enthalpy": -7.4, "minus_T_times_entropy": 72.8}, "the_same_rise_by_the_structures'_B3LYP-D4_kJ_per_mol": 90.8}, "rates": [{"celsius": 25, "barrier_by_ωB97M-V_kJ_per_mol": 75.6, "log10_of_the_rate_per_second_with_1_mol_per_L_of_etchant": {"ωB97M-V": -0.4, "PBE0-D3(BJ)": -0.5, "r²SCAN-D4": 1.6, "LC-ωPBE-D3(BJ)": -2.3, "ωB97M-V in C-PCM": 0.4}, "log10_of_the_dilute_rate_constant_from_the_separate_reactants_by_ωB97M-V_L_per_mol_s": -0.4}, {"celsius": 80, "barrier_by_ωB97M-V_kJ_per_mol": 88.4, "log10_of_the_rate_per_second_with_1_mol_per_L_of_etchant": {"ωB97M-V": -0.2, "PBE0-D3(BJ)": -0.3, "r²SCAN-D4": 1.5, "LC-ωPBE-D3(BJ)": -1.8, "ωB97M-V in C-PCM": 0.5}}], "net_reaction": {"about": "That bond's reaction with the neutral reagent, between separate molecules in the continuum with no explicit water, each at 1 mol/L but for water, which is pure. Against eight measured equilibria, ωB97M-V's net reactions are 28 kJ/mol (109%) too favourable for the four in which HF replaces a borate's OH, and 6 (47%) off on average for the rest. Against the NBS tables (Wagman et al., J. Phys. Chem. Ref. Data 11, Suppl. 2, 1982), ωB97M-V in SMD hydrates a lone HF 14 kJ/mol (43%) too weakly, and a water 4 kJ/mol (16%) too strongly, which by itself makes the side with HF too high.", "smiles": "C[Si](C)(C)O[Si](O)(O)O + F >> C[Si](C)(C)O + O[Si](O)(O)F", "free_energy_at_25_C_kJ_per_mol": {"ωB97M-V": -28.4, "PBE0-D3(BJ)": -26.6, "r²SCAN-D4": -31.7, "LC-ωPBE-D3(BJ)": -24.6, "CCSD(T)": -28.3, "ωB97M-V in C-PCM": -26.0}, "energy_without_thermal_terms_by_ωB97M-V_kJ_per_mol": -16.1}, "starts_in_the_search": 9574, "series": ["Si(OH)₃ bound to another Si through O, in which what changes is the group that leaves", "Si(OH)₃–OSi(CH₃)₃ with each etchant"], "structures_ang": {"the separate cluster": ["C 0.528 1.488 2.069", "Si 0.647 0.422 0.548", "C 1.447 1.340 -0.864", "C 1.530 -1.180 0.903", "O -0.928 0.057 0.106", "Si -1.859 -0.747 -0.932", "O -2.754 -1.910 -0.203", "O -0.844 -1.360 -2.069", "O -3.027 0.198 -1.583", "H 0.018 0.955 2.888", "H -0.031 2.415 1.860", "H 1.535 1.771 2.421", "H 0.890 2.262 -1.099", "H 1.481 0.718 -1.773", "H 2.481 1.623 -0.605", "H 1.024 -1.739 1.708", "H 1.561 -1.822 0.007", "H 2.569 -0.990 1.221", "H -2.290 -2.606 0.285", "H -1.220 -1.874 -2.798", "H -2.757 0.979 -2.088"], "the reactants' complex": ["C -1.228 2.282 1.831", "Si 0.153 1.208 2.479", "C -0.240 0.558 4.180", "C 1.775 2.128 2.470", "O 0.306 -0.121 1.480", "Si 0.183 -0.584 -0.067", "O 0.742 0.632 -1.013", "O 1.096 -1.933 -0.226", "O -1.395 -0.892 -0.381", "F -0.148 -1.838 -4.155", "O -0.002 0.667 -3.589", "O 1.832 -2.628 -2.713", "O -1.970 -2.488 -2.462", "H -1.005 2.645 0.814", "H -2.179 1.724 1.795", "H -1.374 3.162 2.481", "H -1.187 -0.008 4.179", "H -0.341 1.389 4.899", "H 0.558 -0.110 4.542", "H 2.024 2.476 1.454", "H 2.596 1.482 2.822", "H 1.728 3.010 3.130", "H 1.074 -2.357 -3.311", "H 1.372 -2.209 -1.142", "H -1.623 -1.479 -1.153", "H -0.085 -0.298 -3.848", "H -0.888 1.040 -3.702", "H 0.450 0.663 -1.965", "H 1.905 -3.589 -2.812", "H -2.833 -2.283 -2.851", "H -1.297 -2.250 -3.166"], "saddle 1": ["C -1.986 0.576 2.258", "Si -0.745 1.277 1.052", "C -1.613 1.879 -0.487", "C 0.216 2.661 1.856", "O 0.306 0.043 0.657", "Si 1.347 -0.283 -0.608", "O 0.247 -0.894 -1.687", "O 1.916 1.246 -0.896", "O 2.313 -1.368 0.188", "F 2.822 -0.713 -2.186", "O -0.306 -2.363 1.934", "O -1.687 -2.579 -0.566", "O 1.478 -1.705 -4.109", "H -1.491 0.189 3.164", "H -2.565 -0.245 1.805", "H -2.694 1.362 2.569", "H -2.180 1.064 -0.966", "H -0.898 2.278 -1.224", "H -2.324 2.684 -0.234", "H 0.760 2.296 2.743", "H -0.464 3.465 2.182", "H 0.950 3.095 1.159", "H 0.577 -1.220 -2.551", "H 2.569 1.231 -1.614", "H 3.012 -1.687 -0.404", "H -0.042 -1.483 1.578", "H -0.902 -2.160 2.670", "H -1.054 -1.982 -1.023", "H -1.325 -2.626 0.343", "H 1.602 -2.665 -4.142", "H 2.162 -1.372 -3.460"], "intermediate 1": ["C -2.000 0.675 -2.195", "Si -1.535 1.126 -0.438", "C -2.855 0.497 0.731", "C -1.378 2.986 -0.304", "O -0.089 0.393 -0.124", "Si 0.959 0.071 1.233", "O 0.212 1.230 2.193", "O 0.439 -1.547 1.317", "O 2.331 0.477 0.316", "F 2.049 -0.319 2.524", "O 0.823 -1.305 -2.193", "O 2.263 -3.545 1.083", "O 3.342 -1.866 -0.882", "H -1.231 1.011 -2.910", "H -2.955 1.150 -2.476", "H -2.117 -0.415 -2.310", "H -2.631 0.767 1.775", "H -2.937 -0.601 0.672", "H -3.839 0.923 0.472", "H -0.585 3.361 -0.972", "H -2.323 3.476 -0.594", "H -1.133 3.297 0.724", "H 0.598 1.285 3.078", "H -0.243 -1.735 0.657", "H 2.071 0.866 -0.532", "H 0.463 -0.696 -1.510", "H 1.693 -1.576 -1.834", "H 2.802 -3.583 1.888", "H 1.590 -2.837 1.256", "H 3.147 -1.020 -0.422", "H 3.066 -2.545 -0.226"], "saddle 2": ["C 1.985 -1.926 -0.164", "Si 1.175 -0.332 -0.742", "C 2.508 0.985 -0.917", "C 0.391 -0.615 -2.426", "O 0.030 0.140 0.325", "Si -0.052 0.798 2.729", "O -1.539 1.351 2.354", "O 1.216 1.727 2.254", "O 0.162 -0.828 2.824", "F -0.020 1.123 4.329", "O -3.677 0.187 -1.261", "O -2.067 -1.464 0.189", "O -1.703 1.983 -0.293", "H 2.481 -1.785 0.811", "H 2.748 -2.273 -0.882", "H 1.239 -2.731 -0.050", "H 3.073 1.127 0.020", "H 2.074 1.958 -1.204", "H 3.236 0.700 -1.696", "H -0.085 0.308 -2.797", "H -0.387 -1.396 -2.371", "H 1.139 -0.935 -3.172", "H -1.720 1.608 1.415", "H 1.381 1.675 1.301", "H 0.205 -1.209 1.931", "H -3.146 -0.487 -0.762", "H -3.565 -0.046 -2.194", "H -2.397 -1.567 1.094", "H -1.264 -0.858 0.269", "H -0.974 1.290 -0.208", "H -2.445 1.490 -0.705"], "the products' complex": ["C 1.242 -1.987 -0.358", "Si 1.069 -0.415 -1.354", "C 1.921 0.991 -0.462", "C 1.759 -0.622 -3.074", "O -0.551 -0.044 -1.553", "Si -1.626 1.468 1.514", "O -1.273 2.847 0.701", "O -0.441 1.283 2.637", "O -1.929 0.200 0.617", "F -2.958 1.861 2.388", "O -0.211 -1.252 3.620", "O -1.808 -2.207 1.638", "O -1.044 2.588 -2.006", "H 0.872 -1.844 0.670", "H 2.301 -2.289 -0.296", "H 0.677 -2.816 -0.815", "H 1.493 1.135 0.543", "H 1.816 1.938 -1.017", "H 2.998 0.782 -0.344", "H 1.261 -1.450 -3.606", "H 2.839 -0.844 -3.036", "H 1.623 0.297 -3.667", "H -1.219 2.795 -0.287", "H -0.348 0.384 3.042", "H -1.102 0.015 -0.699", "H -0.792 -1.710 2.956", "H -0.654 -1.375 4.473", "H -1.870 -1.293 1.212", "H -1.286 -2.739 1.020", "H -0.872 1.612 -1.988", "H -1.888 2.689 -2.471"]}, "run_times": ["search by a learned potential (OrbMol-v2) plus a model of solvation (31 atoms): 1,191 s on 32 vCPUs (AMD EPYC).", "convergence of saddles, with the descents to their ends, by B3LYP-D4 in C-PCM water, in PySCF, 2 runs (31 atoms): 870 to 1,265 s each on 8 vCPUs (Intel Xeon).", "relaxation of the lowest candidates by B3LYP-D4 in C-PCM water, in PySCF, 4 runs (21 to 31 atoms): 327 to 708 s each on 8 vCPUs (AMD EPYC, Intel Xeon).", "vibrations by B3LYP-D4 in C-PCM water, in PySCF, 5 runs (31 atoms): 657 to 843 s each on 32 vCPUs (AMD EPYC, Intel Xeon).", "search by a learned potential (OrbMol-v2) plus a model of solvation, 3 runs (10 to 21 atoms): 20 to 305 s each on 16 vCPUs (AMD EPYC, Intel Xeon).", "vibrations by B3LYP-D4 in C-PCM water, in PySCF (21 atoms): 338 s on 16 vCPUs (AMD EPYC).", "relaxation of the lowest candidates by B3LYP-D4 in C-PCM water, in PySCF, 4 runs (2 to 15 atoms): 12 to 149 s each on 4 vCPUs (AMD EPYC, Intel Xeon).", "vibrations by B3LYP-D4 in C-PCM water, in PySCF, 4 runs (2 to 15 atoms): 7 to 264 s each on 4 vCPUs (AMD EPYC, Intel Xeon).", "search by a learned potential (OrbMol-v2) plus a model of solvation, 2 runs (2 to 8 atoms): 11 to 142 s each on 4 vCPUs (AMD EPYC).", "def2-TZVPD single points in PySCF, in four functionals in SMD water, and in ωB97M-V also in C-PCM and a vacuum, 5 runs (31 atoms): 699 to 999 s each on 8 vCPUs (AMD EPYC, Intel Xeon).", "def2-TZVPD single points in PySCF, in four functionals in SMD water, and in ωB97M-V also in C-PCM and a vacuum, 5 runs (2 to 21 atoms): 11 to 441 s each on 4 vCPUs (AMD EPYC, Intel Xeon)."]}